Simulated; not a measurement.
{"formula": "Pd2Ag5Ga", "space_group": "Pbam", "property": "optical response and colour of a metal", "method": {"name": "r²SCAN", "program": "dft", "known_error": "In our tests on 21 metals, its reflectance near 633 nm missed the measured one by 4 percentage points in the median, but by 19 to 28 in copper, TiN and AuAl₂, and in an earlier test by 38 in VN."}, "notes": ["The spectrum is that of independent particles, without local fields or spin–orbit coupling. The free electrons' damping isn't calculated, but taken as 0.1 eV. The transitions between bands are smeared by 0.1 eV, and their lifetimes, which would smooth peaks and dips, are left out.", "A reflectance is a flat surface's at normal incidence, and the colour is that of its mirror reflection in daylight. They and ε are means over polarisations. The film is free-standing and has that mean ε, and the sunlight is AM1.5G. The sphere is far smaller than the wavelength, and a value for a range is a mean over photon energy.", "r²SCAN puts the filled d bands of Ag too high, so any transitions from them begin too low, in a true metal by some tenths of an eV.", "The lowest plasmon is taken as the first energy at which ε₁ rises through zero with an ε₂ under 2, or under 5 if that zero is sharp."], "structure": {"cell": {"a": 5.726, "b": 11.39, "c": 4.005}, "sites": [["Pd", "4g", 0.189, 0.3943, 0], ["Ag", "2b", 0, 0, 0.5], ["Ag", "4g", 0.1967, 0.1361, 0], ["Ag", "4h", 0.0572, 0.7496, 0.5], ["Ga", "2d", 0, 0.5, 0.5]], "relaxed_in": "r²SCAN", "starting_structure": "a guess, made by putting other elements into a known structure and scaling its cell"}, "values": {"unscreened_plasma_energy_of_free_electrons_eV": 5.08, "least_unscreened_plasma_energy_over_polarisations_eV": 4.5, "polarisation_of_plasmon_and_onset": "along c", "lowest_plasmon_eV": null, "interband_onset_eV": null, "reflectance_percent": {"450 nm": 53, "550 nm": 63, "633 nm": 75, "650 nm": 77}, "permittivity_at_633_nm": {"ε1": -13, "ε2": 8.7}, "interband_ε2": {"0.5 eV": 121, "0.75 eV": 78, "1 eV": 45, "1.25 eV": 27, "1.5 eV": 16, "2 eV": 8.1, "3 eV": 7.4, "5 eV": 5.1}, "plasmonic_quality_−ε1/ε2_at_633_nm": 1.5, "colour_CIELAB": {"L*": 84, "a*": 5, "b*": 11, "C*": 12}, "sunlight_absorbed_by_an_opaque_piece_percent": 27, "daylight_through_a_10_nm_film_percent": 41, "width_of_hyperbolic_range_eV": 0.0, "absorption_of_a_small_sphere_in_water_um2_per_um3": {"400 to 700 nm": 28, "700 to 1350 nm": 2.9}, "mean_interband_ε2_from_800_to_2500_nm": 53}, "ground_state": {"method": "r²SCAN", "program": "dft", "energy_above_hull_meV_per_atom": 73, "magnetic_order": "none"}, "notes_on_the_results": {"notes": ["The free electrons' plasma energy is 5.08 eV (4.5 along a, 4.9 along b and 5.8 along c). The plasmon is given for light polarised along c, where the crystal conducts best. That polarisation's ε₁ first rises through zero at 7.50 eV, but with an ε₂ of 2.5 that is too damped to count as a plasmon. With such a loss a zero counts only if its width is under a fifth of its energy, and this one's width is 6.67 eV. That polarisation has no plasmon up to 24 eV.", "For light polarised along c, the ε₂ of the transitions between bands is already over 1 at 0.3 eV, the lowest energy that is looked at, so no onset is given.", "At 633 nm, depending on the polarisation, it reflects 74% along a, 73% along b and 79% along c, a contrast of 7 points by the unrounded values.", "The absorption of a small sphere of it in water has no strong, clear peak between 0.5 and 5 eV, but rises to 88 μm² per μm³ by 5 eV. The sphere's plasmon needs ε₁ near −3.5 and a small ε₂.", "From 6.50 eV to 7.50 eV, ε₁ is negative for one polarisation and positive for another. But to count as hyperbolic it has to be larger in size than ε₂ in both, and no such range is 0.05 eV wide. Within that stretch it comes nearest at 7.16 eV, where ε is 0.17 + 3.0i along a, −0.05 + 3.0i along b and −0.23 + 2.6i along c."]}, "run_times": {"this_property": ["r²SCAN single point with independent-particle optics (16 atoms, 240 k-points, 120-point k-mesh for the optics, 244 bands, k·p interpolation between the k-points): 4.2 min on 4 vCPUs (Intel Xeon)."]}}